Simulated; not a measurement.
{"formula": "Y3GaN", "space_group": "Cmcm", "property": "Bader charges", "method": {"name": "r²SCAN, with Bader's analysis of the density", "program": "our DFT code", "known_error": "In our tests on over 100 crystals, our DFT code's and VASP's mean charges of an element differed by 0.01 e in the median, and by about 0.3 e at most, in perchlorates, where our DFT code's match a calculation with all the electrons."}, "notes": ["Sites are numbered by element in the order of the structure's list, and are given only where an element's atoms differ by 0.05 e or more.", "A Bader charge is not an oxidation state: in a salt it's usually smaller, and in an alloy it also counts how the atoms share the space.", "Our own script averages the atoms' charges, and gives any maximum of the density on a bond between two like atoms of a non-metal or metalloid to those atoms.", "Electrons between the atoms, as in an electride, count as an atom's unless the density has a maximum there."], "caution": "The crystal's structure or ground state is in some doubt; see the notes after the results.", "values": {"mean_charges_e": {"Y": 1.41, "Ga": -2.19, "N": -2.05}, "charges_of_unlike_sites_e": {"Y1": 1.17, "Y2": 1.54}, "mean_basin_volumes_Å3": {"Y": 18.2, "Ga": 36.0, "N": 16.7}}, "structure": {"cell": {"a": 3.612, "b": 12.513, "c": 9.5}, "sites": [["Y", "4c", 0, 0.052, 0.25], ["Y", "8f", 0, 0.3749, 0.0501], ["Ga", "4c", 0, 0.7454, 0.25], ["N", "4a", 0, 0, 0]], "relaxed_in": "r²SCAN", "starting_structure": "a calculated one from the Alexandria database"}, "ground_state": {"method": "r²SCAN", "program": "our DFT code", "energy_above_hull_meV_per_atom": 42, "magnetic_order": "ferromagnetic", "kind_of_order_is_decided_in_this_method": false}, "notes_on_the_results": {"notes": ["The remaining notes are on the crystal's structure and ground state.", "The crystal lies 42 meV per atom above another structure of this formula, one from OQMD in space group Pm-3m.", "The magnetic order is undecided, since no order with opposed spins was tried. DFT often gives a metal weak moments that the real one lacks, so this one's may not be real."]}, "run_times": {"this_property": ["Our DFT code, r²SCAN single point with Bader charges (10 atoms, 432 k-points, spin-polarised): 36 s on 16 vCPUs (AMD EPYC)."]}}